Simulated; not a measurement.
{"formula": "Ag2CdZn3Ga2S8", "space_group": "P1", "property": "effective masses", "method": {"name": "r²SCAN without spin–orbit coupling or phonons, as the bare bands' conductivity masses, averaged over each edge's carriers at 300 K", "program": "The DFT code and BoltzTraP2 26.3.1", "known_error": "In our tests against HSE06 with spin–orbit coupling, r²SCAN's mean masses were 8% off for the electrons of 12 semiconductors and 13% off for the holes of nine, which were mostly too light."}, "notes": ["A carrier's mass is the harmonic mean over directions.", "The distance to the next band is the least at one k-point, among the states within 0.1 eV of the edge.", "The remaining notes are on the crystal's structure and ground state.", "r²SCAN puts Cu's and Ag's filled d levels too high, so such a compound's gap is typically 0.6 to 1.1 eV too narrow, and can close."], "values": {"electron_mass_mₑ": 0.2, "electron_masses_by_direction_mₑ": {"at 2° from a": 0.18, "at 10° from b": 0.21, "at 9° from the normal to the ab plane": 0.21}, "electron_density_of_states_mass_mₑ": 0.19, "effective_density_of_conduction_states_at_300_K_per_cm3": 2.1e+18, "conduction_bottom_at": "Γ", "distance_to_the_next_conduction_band_eV": 1.09, "hole_mass_mₑ": 1.3, "hole_masses_by_direction_mₑ": {"at 8° from the normal to the ac plane": 0.9, "at 8° from c": 1.6, "at 6° from the normal to the bc plane": 2.0}, "hole_density_of_states_mass_mₑ": 1.6, "effective_density_of_valence_states_at_300_K_per_cm3": 4.9e+19, "valence_top_at": "Γ", "distance_to_the_next_valence_band_eV": 0.01}, "structure": {"cell": {"a": 6.422, "b": 6.682, "c": 7.917, "alpha": 90.14, "beta": 90.05, "gamma": 89.85}, "sites": [["Ag", "1a", 0, 0, 0], ["Ag", "1a", 0.488, 0.3205, 0.5145], ["Cd", "1a", 0.9904, 0.5001, 0.2603], ["Zn", "1a", 0.4888, 0.8415, 0.2555], ["Zn", "1a", 0.4868, 0.8332, 0.7582], ["Zn", "1a", 0.9889, 0.4997, 0.7579], ["Ga", "1a", 0.4897, 0.3446, 1.0029], ["Ga", "1a", 0.985, 0.988, 0.5136], ["S", "1a", 0.3423, 0.9649, 0.5085], ["S", "1a", 0.3533, 0.5069, 0.7746], ["S", "1a", 0.3851, 0.505, 0.2426], ["S", "1a", 0.3914, 0.0132, 0.0056], ["S", "1a", 0.844, 0.3526, 0.9932], ["S", "1a", 0.8522, 0.8549, 0.2726], ["S", "1a", 0.8528, 0.8232, 0.7412], ["S", "1a", 0.8839, 0.3141, 0.5239]], "relaxed_in": "r²SCAN", "starting_structure": "a calculated one from the Materials Project"}, "ground_state": {"method": "r²SCAN", "program": "dft", "energy_above_hull_meV_per_atom": 8, "magnetic_order": "none"}, "run_times": {"this_property": ["r²SCAN single point with band energies, 5 runs (16 atoms, 36 k-points): from 16 s (bands at 74 k-points) to 88 s (bands at 278 k-points) on 16 vCPUs, summing to 4.2 min.", "BoltzTraP2, band interpolation and Boltzmann transport (16 atoms, 6 bands, 601 irreducible k-points): 6 s on 4 vCPUs (AMD EPYC).", "Together these used 68 vCPU-minutes."]}}